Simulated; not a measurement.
{"formula": "Ti2SnC", "space_group": "P6_3/mmc", "property": "the elastic constants, and the bulk, shear and Young's moduli", "method": {"name": "small strains, starting from the crystal as relaxed in revPBE", "program": "our DFT code", "run_in": "revPBE", "as_run": ["Our DFT code strained the relaxed crystal, in revPBE."], "in_general": "The cell is strained slightly along each independent direction, its atoms are relaxed, and the elastic constants are read from the stresses, in the ground state's own method and magnetic order. The moduli are Hill's means for a dense polycrystal at 0 K. They say how a perfect crystal gives at first, and nothing of when it yields or breaks. Our DFT code, VASP or ABINIT gives the forces and stresses, and our own scripts fit the constants to them. Outside our DFT code they also relax the atoms, and they correct VASP's stress for its cutoff."}, "notes": ["Our DFT code strained the relaxed crystal, in revPBE."], "values": {"bulk_modulus_in_GPa": 129, "shear_modulus_in_GPa": 89, "Young's_modulus_in_GPa": 216}, "structure": {"cell": {"a": 3.19, "c": 13.888}, "sites": [["Ti", "4f", "1/3", "2/3", 0.5802], ["Sn", "2c", "1/3", "2/3", 0.25], ["C", "2a", 0, 0, 0]], "relaxed_in": "revPBE", "starting_structure": "a calculated one from the Materials Project"}, "notes_on_the_results": {"notes": ["Elastic constants in GPa (atoms relaxed under strains of about 2%, x along a and y in the plane of a and b): C₁₁ = 251, C₁₂ = 78.4, C₁₃ = 64.7, C₃₃ = 245, C₄₄ = 88.7.", "A polycrystal, by Hill's mean: bulk modulus 129 GPa, shear modulus 88.6 GPa, Young's modulus 216 GPa, Poisson's ratio 0.22."]}, "run_times": {"this_calculation": ["Our DFT code, revPBE relaxation in a fixed cell for the elastic constants, 4 runs (8 atoms, 2,205 k-points): from 8 s (3 steps) to 1.7 min (5 steps) on 16 vCPUs (AMD EPYC), summing to 2.8 min."]}}